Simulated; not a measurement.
{"formula": "Y4RuAu3", "space_group": "P4/mmm", "property": "Mössbauer parameters", "of": {"nucleus": "99Ru"}, "method": {"name": "r²SCAN", "program": "dft", "known_error": "In our tests its isomer shifts missed 11 measured ones by 0.06 mm/s on average, of a range of 1.9."}, "notes": ["The parameters are for atoms at rest. Velocities are for the γ ray of 89.4 keV. The coupling is eQVzz, for the excited level's tabulated quadrupole moment Q of +231 mb (Stone, IAEA, INDC(NDS)-0833, 2021).", "The isomer shift is against Ru metal, from the density at the nucleus by a straight line that is fitted to the measured shifts of 11 sites. Four of those are complex ions, which we calculated in salts of our own choice. We haven't compared this nucleus's calculated couplings with measured ones.", "Spin–orbit coupling is left out, which can move the gradients at and beside Au. In our tests it moved some heavy elements' by next to nothing, and Bi's in Bi₂Se₃ by over half."], "structure": {"cell": {"a": 3.52, "c": 14.285}, "sites": [["Y", "2g", 0, 0, 0.1149], ["Y", "2g", 0, 0, 0.3718], ["Ru", "1c", 0.5, 0.5, 0], ["Au", "1d", 0.5, 0.5, 0.5], ["Au", "2h", 0.5, 0.5, 0.2449]], "relaxed_in": "r²SCAN", "starting_structure": "a calculated one from the Alexandria database"}, "values": {"sites": {"Ru": {"isomer_shift_mm_per_s": -0.17, "quadrupole_coupling_mm_per_s": 0.2, "Vzz_1e21_V_per_m2": 2.54, "asymmetry": 0, "Vzz_axis": "along c"}}}, "ground_state": {"method": "r²SCAN", "program": "dft", "energy_above_hull_meV_per_atom": 30, "magnetic_order": "none"}, "notes_on_the_results": {"notes": ["By Löwdin's projections, Ru's d orbitals hold 7.55 electrons, and dxy + dx²−y² − (dxz + dyz)/2 − dz² is −0.11, with z along the axis of Vzz. These counts move charge from anions to cations, so they compare only between sites with like neighbours, and to about 0.03 electron. A positive imbalance makes Vzz more positive, but uneven p orbitals, which aren't counted, often outweigh it."]}, "run_times": {"this_property": ["r²SCAN single point with electric field gradients (8 atoms, 2,312 k-points): 13 s on 16 vCPUs (AMD EPYC).", "r²SCAN single point with electric field gradients (8 atoms, 972 k-points): 27 s on 4 vCPUs (AMD EPYC).", "r²SCAN single point (8 atoms, 484 k-points): 20 s on 4 vCPUs (AMD EPYC).", "Together these used 6.6 vCPU-minutes."]}}